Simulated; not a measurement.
{"formula": "HgInGaCl4", "space_group": "C2/m", "property": "electric field gradients and quadrupole couplings", "method": {"name": "r²SCAN+rVV10", "program": "dft", "known_error": "These runs use's own PAW data, which differ from the ground state's."}, "notes": ["The gradients are for atoms at rest. Vzz is the tensor's principal value of largest size. A coupling is the size of eQVzz/h, for the isotope's tabulated quadrupole moment Q (Stone, IAEA, INDC(NDS)-0833, 2021). A site's number counts its element's sites in the structure's order.", "Spin–orbit coupling is left out, which can move the gradients at and beside Hg and In. In our tests it moved some heavy elements' by next to nothing, and Bi's in Bi₂Se₃ by over half.", "We haven't compared a gradient at Hg with measurement, so the known error doesn't cover it.", "The remaining notes are on the crystal's structure and ground state.", "The gap of a halide in r²SCAN+rVV10 is typically 25 to 35% too narrow, by our tests."], "structure": {"cell": {"a": 12.113, "b": 9.535, "c": 8.651, "beta": 104.99}, "sites": [["Hg", "4i", 0.0314, 0, 0.3014], ["In", "4i", 0.2291, 0, 0.6303], ["Ga", "4i", 0.3553, 0, 0.2388], ["Cl", "4i", 0.2213, 0, 0.0167], ["Cl", "4i", 0.4748, 0, 0.7996], ["Cl", "8j", 0.1633, 0.3189, 0.6122]], "relaxed_in": "r²SCAN+rVV10", "starting_structure": "a calculated one from the Alexandria database"}, "values": {"sites": {"Hg": {"Vzz_1e21_V_per_m2": 3.35, "asymmetry": 0.46, "Vzz_axis": "along b", "isotope": "201Hg", "quadrupole_coupling_size_MHz": 31.4, "highest_NQR_line_MHz": 16.2}, "In": {"Vzz_1e21_V_per_m2": -3.95, "asymmetry": 0.46, "isotope": "115In", "quadrupole_coupling_size_MHz": 73.7, "highest_NQR_line_MHz": 12.1}, "Ga": {"Vzz_1e21_V_per_m2": 2.52, "asymmetry": 0.75, "isotope": "69Ga", "quadrupole_coupling_size_MHz": 10.4, "highest_NQR_line_MHz": 5.69}, "Cl1": {"Vzz_1e21_V_per_m2": 18.5, "asymmetry": 0.1, "isotope": "35Cl", "quadrupole_coupling_size_MHz": 36.6, "highest_NQR_line_MHz": 18.3}, "Cl2": {"Vzz_1e21_V_per_m2": 19.2, "asymmetry": 0.02, "isotope": "35Cl", "quadrupole_coupling_size_MHz": 37.9, "highest_NQR_line_MHz": 18.9}, "Cl3": {"Vzz_1e21_V_per_m2": 15.9, "asymmetry": 0.25, "isotope": "35Cl", "quadrupole_coupling_size_MHz": 31.5, "highest_NQR_line_MHz": 15.9}}}, "ground_state": {"method": "r²SCAN+rVV10", "program": "dft", "energy_above_hull_meV_per_atom": 94, "magnetic_order": "none"}, "run_times": {"this_property": ["r²SCAN+rVV10 single point with electric field gradients (14 atoms, 84 k-points): 46 s on 4 vCPUs (Intel Xeon)."]}}